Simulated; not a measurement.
{"formula": "La4BiSe2S", "space_group": "Imma", "property": "relaxed structure and formation energy", "method": {"name": "r²SCAN+rVV10", "program": "dft"}, "notes": ["A learned potential took the relaxation's first steps, and DFT finished it. No distortion of lower symmetry was looked for, except any that an order of spins or orbitals brings, so the crystal may be unstable against one.", "The values with spin–orbit coupling rest on a further run, with no atom moved. All the others leave it out.", "The hull is built from a list of measured and predicted phases of these elements, in the same method. Most of those were relaxed by a learned potential and then loosely by DFT, which in a few left the potential's cell as it was.", "Without spin–orbit coupling, which lowers free atoms of Tl, Pb, Bi and Po, the cohesive energy is too high.", "The states at the Fermi level are averaged over about 0.1 eV.", "A label such as La1 counts that element's sites, in the structure's order.", "The formation energy is relative to double hcp La, rhombohedral Bi, trigonal Se and orthorhombic S₈.", "Our list of phases has no other structure of this formula, so none was compared."], "structure": {"cell": {"a": 8.731, "b": 8.744, "c": 12.363}, "sites": [["La", "8h", 0, 0.0102, 0.7428], ["La", "8i", 0.2347, 0.25, 0.5057], ["Bi", "4a", 0, 0, 0], ["Se", "4b", 0, 0, 0.5], ["Se", "4c", 0.25, 0.25, 0.25], ["S", "4d", 0.25, 0.25, 0.75]], "relaxed_in": "r²SCAN+rVV10", "before_relaxation": {"source": "a calculated one from the Alexandria database", "space_group": "Imma", "cell": {"a": 8.768, "b": 8.782, "c": 12.409}, "sites": [["La", "8h", 0, 0.0102, 0.7425], ["La", "8i", 0.2339, 0.25, 0.5057], ["Bi", "4a", 0, 0, 0], ["Se", "4b", 0, 0, 0.5], ["Se", "4c", 0.25, 0.25, 0.25], ["S", "4d", 0.25, 0.25, 0.75]]}}, "values": {"formation_energy_eV_per_atom": -2.027, "energy_above_hull_meV_per_atom": 54, "cohesive_energy_eV_per_atom": 5.52, "band_gap_eV": 0.0, "states_at_fermi_level_per_eV_per_atom": 0.51, "unenhanced_sommerfeld_coefficient_mJ_per_K2_per_mol_of_atoms": 1.21, "density_g_per_cm3": 6.72, "volume_Å3_per_atom": 29.49, "magnetic_order": "none", "formation_energy_with_spin_orbit_eV_per_atom": -2.024, "band_gap_with_spin_orbit_eV": 0.0, "states_at_fermi_level_with_spin_orbit_per_eV_per_atom": 0.52, "dimensions_of_bonding": 3, "is_polar": false, "nearest_neighbours_Å": {"La–Se": 3.0, "La–S": 3.02, "La–Bi": 3.18}, "neighbours": {"La1": "3 Se (1 at 3.00 and 2 at 3.15 Å), 2 S at 3.03 Å and 1 Bi at 3.18 Å", "La2": "3 Se (2 at 3.00 and 1 at 3.16 Å), 1 S at 3.02 Å and 2 Bi at 3.19 Å [LaSe₃S, with angles of 90, 93, 94 and 175°]", "Bi": "6 La (2 at 3.18 and 4 at 3.19 Å) [octahedron, angles 87 to 93°]", "Se1": "6 La at 3.00 Å", "Se2": "6 La (4 at 3.15 and 2 at 3.16 Å)", "S": "6 La (2 at 3.02 and 4 at 3.03 Å)"}, "lowest_mixture_of_other_formulas": [{"formula": "La2SeS", "space_group": "R-3m", "share_of_atoms": 0.5, "formation_energy_eV_per_atom": -2.372, "structure_is_from": "Alexandria"}, {"formula": "LaBi", "space_group": "Fm-3m", "share_of_atoms": 0.25, "formation_energy_eV_per_atom": -1.305, "structure_is_from": "the Materials Project"}, {"formula": "LaSe", "space_group": "Fm-3m", "share_of_atoms": 0.25, "formation_energy_eV_per_atom": -2.274, "structure_is_from": "the Materials Project"}], "energy_above_that_mixture_meV_per_atom": 54}, "notes_on_the_results": {"notes": ["Through its 3 Se and 2 S, La1 shares edges with 8 La, and corners with 9 La (La–S/Se–La 93 to 180°). Through its 3 Se and 1 S, La2 shares edges with 5 La, and corners with 10 La (La–Se/S–La 93 to 180°). That count leaves out Bi.", "No lower state came from starting with parallel spins."], "on_the_method": {"known_error": "On compounds with a large volume per atom in our tests, it missed measured formation enthalpies by 0.06 eV per atom and volumes by 1.7% on average. Its competing phases and elements may have used any of our builds. Put on one zero, their energies agreed within 0.13 meV per atom in nine of ten, but about one magnetic run in fifty ended in another state."}}, "run_times": {"relaxation_and_ground_state": ["The learned potential PET-MAD, first guess at the structure, which DFT may not use (16 atoms): 7 s on 4 vCPUs (AMD EPYC).", "r²SCAN+rVV10 single point, 2 runs (16 atoms): 19 s (72 k-points, light settings) and 28 s (3×3×3 k-mesh, spin-polarised) on 4 vCPUs (Intel Xeon).", "r²SCAN+rVV10 single point, 3 runs (16 atoms): from 15 s (72 k-points, spin-polarised, light settings) to 19 s (192 k-points) on 16 vCPUs (Intel Xeon), summing to 53 s.", "r²SCAN+rVV10 relaxation, 2 runs (16 atoms): 21 s (72 k-points, 5 steps) and 35 s (192 k-points, 4 steps) on 16 vCPUs (Intel Xeon).", "r²SCAN+rVV10 single point with band energies (16 atoms, 5×5×5 k-mesh, bands at 98 k-points): 44 s on 16 vCPUs (Intel Xeon).", "r²SCAN+rVV10 single point with density of states (16 atoms, 48 k-points, 384-point k-mesh for the density of states): 20 s on 16 vCPUs (Intel Xeon).", "r²SCAN+rVV10+SOC single point with density of states (16 atoms, 48 k-points, 384-point k-mesh for the density of states): 2.5 min on 16 vCPUs (Intel Xeon).", "Together these used 90 vCPU-minutes."]}}